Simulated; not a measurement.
{"formula": "Ba3V2O8", "space_group": "R-3m", "property": "the electronic and static permittivities, Born charges and optical vibrations at Γ", "method": {"name": "the dielectric response, starting from the crystal as relaxed in PBE0", "program": "our DFT code", "run_in": "PBE0", "as_run": ["Our DFT code calculated the response to a field and the vibrations at Γ by perturbation theory in PBE0, for the relaxed crystal. The force constants come from a coarser k-mesh than usual, and are corrected by the change that r²SCAN shows between the two."], "by_quantity": ["birefringence: PBE0, of the electrons alone, at long wavelengths; in size", "refractive index: PBE0, of the electrons alone, at long wavelengths"], "in_general": "Perturbation theory gives the electronic permittivity and, except in most magnets, the Born charges. Where it can't take the ground state's functional, another stands in. Harmonic vibrations give the ions' part. Against measurements, r²SCAN's electronic permittivity was typically 5% off (HSE06's 2%), at worst 31% high or 66% low, and the top frequency 3%. Across 120 crystals, r²SCAN's static permittivity was typically 4% off below 20, and 21% above. Our DFT code gives the electrons' response and force constants. A repeat uses VASP. Our own scripts take slopes where runs give only forces or Berry phases, impose symmetry and sum rules, find the modes, and apply Gonze and Lee's formulas."}, "notes": ["Our DFT code calculated the response to a field and the vibrations at Γ by perturbation theory in PBE0, for the relaxed crystal. The force constants come from a coarser k-mesh than usual, and are corrected by the change that r²SCAN shows between the two."], "values": {"electronic_permittivity": 3.5, "static_permittivity": 21.5, "refractive_index": 1.871, "birefringence": 0.014, "lowest_optical_vibration_at_Γ_in_cm⁻¹": 38, "highest_vibration_at_Γ_without_the_longitudinal_shift_in_cm⁻¹": 900, "highest_vibration_at_Γ_with_the_longitudinal_shift_in_cm⁻¹": 962}, "structure": {"cell": {"a": 5.801, "c": 21.255}, "sites": [["Ba", "3a", 0, 0, 0], ["Ba", "6c", 0, 0, 0.2052], ["V", "6c", 0, 0, 0.407], ["O", "6c", 0, 0, 0.3279], ["O", "18h", 0.1599, 0.8401, 0.5661]], "relaxed_in": "PBE0", "starting_structure": "a measured one from the Crystallography Open Database"}, "notes_on_the_results": {"notes": ["Electronic permittivity ε∞, with the ions held: 3.48 in the plane of a and b and 3.54 along c, with a mean of 3.50. Well below the gap and above the vibrations, the mean gives a refractive index of 1.871, and the birefringence is 0.014, with the higher index for a field along c.", "Born charges in e, as means over directions: Ba1 +2.74, Ba2 +3.01 (principal values +2.80, +2.80 and +3.44), V +3.57, O1 −1.86 (principal values −3.62, −0.98 and −0.98), O2 −2.03 (principal values −3.43, −1.34 and −1.32).", "Static permittivity, with the ions free and the cell held: 26.9 in the plane of a and b and 10.8 along c, with a mean of 21.5. Of the 18.0 that the ions add to the mean, 7.05 comes from the vibration at 38 cm⁻¹ (kinetic energy 69% Ba and 29% O), 6.99 from that at 94 cm⁻¹ (50% Ba, 36% O and 14% V) and 1.99 from that at 155 cm⁻¹ (36% Ba, 34% O and 30% V). The polar vibrations' mean frequency, weighted by what each adds and taken over inverse squares, is 56 cm⁻¹.", "Optical vibrations at Γ, without the longitudinal shift, run from 38 to 900 cm⁻¹, and number 36. The lowest one's kinetic energy is 69% Ba and 29% O, and the highest one's 95% O. With the field that a long polar wave brings, the highest frequency in any direction is 962 cm⁻¹, and that vibration's kinetic energy is 73% O and 27% V."]}, "run_times": {"this_calculation": ["Our DFT code, PBE0 DFPT Γ-point phonons with their ground state (13 atoms, 25 k-points): 6.2 min on 16 vCPUs (AMD EPYC).", "Our DFT code, r²SCAN DFPT Γ-point phonons with their ground state, 2 runs (13 atoms): 12 s (4×4×4 k-mesh) and 22 s (25 k-points) on 16 vCPUs.", "Our DFT code, PBE0 single point (13 atoms, 16 k-points): 6 s on 16 vCPUs (AMD EPYC).", "Our DFT code, PBE0 DFPT permittivity and Born charges with their ground state (13 atoms, 16 k-points): 3.0 min on 16 vCPUs (Intel Xeon).", "Together these used 2.6 vCPU-hours."]}}